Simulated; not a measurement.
{"formula": "BaTiO3", "space_group": "Amm2", "property": "electronic permittivity and Born charges", "method": {"name": "HSE06 perturbation theory, with the ions held, on the structure from r²SCAN", "program": "dft", "known_error": "In our tests of HSE06 on 19 crystals without moments, the electronic permittivity was typically 2% from the measured one, and at worst 35% too low."}, "notes": ["The indices and the reflectance, at normal incidence, hold well below the gap and above the vibrations, and the polarisability is by Clausius and Mossotti's relation. A single permittivity is a mean over directions, and the single index and the reflectance follow from the mean electronic permittivity. The principal indices are listed lowest first, and the birefringence is their spread.", "Tensors have x along a and y in the plane of a and b, and a Born tensor is that of the atom at its site's listed position, with a row for each direction of the field. An element's sites are numbered in the structure's order.", "The remaining notes are on the crystal's structure and ground state.", "The gap in r²SCAN is typically 20 to 30% too narrow, by our tests."], "caution": "Some of these results are doubtful; see the notes after them.", "values": {"electronic_permittivity": 4.88, "refractive_index": 2.21, "principal_refractive_indices": [2.142, 2.231, 2.253], "birefringence": 0.111, "reflectance_below_the_gap": 0.142, "electronic_polarisability_Å3_per_formula_unit": 8.77, "electronic_permittivity_tensor": [[5.08, 0, 0], [0, 4.98, 0], [0, 0, 4.59]], "born_charges_e": [{"site": "Ba", "mean": 2.76, "tensor": [[2.71, 0, 0], [0, 2.82, 0], [0, 0, 2.77]]}, {"site": "Ti", "mean": 5.94, "tensor": [[6.48, 0, 0], [0, 6.15, 0], [0, 0, 5.2]]}, {"site": "O1", "mean": -3.05, "tensor": [[-5.24, 0, 0], [0, -1.93, 0], [0, 0, -1.97]]}, {"site": "O2", "mean": -2.83, "tensor": [[-1.97, 0, 0], [0, -3.52, 1.46], [0, 1.22, -3.0]]}]}, "measured": ["Measured on BaTiO3 (tetragonal perovskite, P4mm): electronic permittivity 5.3 (single crystal, ellipsometry).", "Measured on BaTiO3 (P4mm): electronic permittivity 5.8 (from n squared).", "Measured on BaTiO3 (P4mm): electronic permittivity 5.4.", "Measured: refractive index 2.395 (orthorhombic, at 589 nm, least principal value).", "Measured: size of the birefringence 0.115 (orthorhombic, single crystal, 273 K, n_a - n_b, orthorhombic axes, a polar)."], "structure": {"cell": {"a": 3.963, "b": 5.716, "c": 5.749}, "sites": [["Ba", "2a", 0, 0, 0], ["Ti", "2b", 0.5, 0, 0.4844], ["O", "2a", 0, 0, 0.5181], ["O", "4e", 0.5, 0.243, 0.2713]], "relaxed_in": "r²SCAN", "starting_structure": "a measured one from the Crystallography Open Database"}, "ground_state": {"method": "r²SCAN", "program": "dft", "energy_above_hull_meV_per_atom": 0, "magnetic_order": "none"}, "notes_on_the_results": {"notes": ["The structure's stability wasn't tested in HSE06. In r²SCAN a vibration at Γ is imaginary, at 74i cm⁻¹."]}, "run_times": {"this_property": ["HSE06 single point (5 atoms, 36 k-points): 6 s on 16 vCPUs (AMD EPYC).", "HSE06 DFPT permittivity and Born charges with their ground state, 2 runs (5 atoms): 76 s (36 k-points) and 6.7 min (128 k-points, 128-point k-mesh for the field's response in a reduced basis, 3×3×3 k-mesh for the exact exchange in that response) on 16 vCPUs.", "Together these used 2.1 vCPU-hours."]}}